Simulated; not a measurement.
{"formula": "TlNiO3", "space_group": "Pnma", "property": "plasma frequency and Fermi velocity", "method": {"name": "r²SCAN+U (U = 2.4 eV on Ni)", "program": "The DFT code and BoltzTraP2 26.3.1", "known_error": "In our tests on 28 metals, its plasma frequencies missed the measured ones by 13% in the median and were mostly too high, most of all in the magnets Fe and FeSn, at 1.7 and 2.6 times the measured."}, "notes": ["BoltzTraP2 interpolated the bands from 2817 irreducible k-points. The sums over the Fermi surface are at 300 K, without spin–orbit coupling. The plasma frequency is Drude's, unscreened. All electrons are taken to have one mean free path λ, which isn't calculated. Correlations that make electrons heavier are left out.", "These figures depend on the U, and this method can leave a real Mott insulator metallic.", "These are the figures of the magnetic order that is given, and can change much with that order.", "The remaining notes are on the crystal's structure and ground state.", "The measured crystal that matches it was made under high pressure, and may be only metastable at normal pressure.", "r²SCAN+U can choose the wrong magnetic order, or give one to a crystal that really has none."], "caution": "The crystal's structure or ground state is in some doubt; see the notes after the results.", "structure": {"cell": {"a": 5.373, "b": 7.611, "c": 5.25}, "sites": [["Tl", "4c", 0.0494, 0.25, 0.4844], ["Ni", "4a", 0, 0, 0], ["O", "4c", 0.457, 0.25, 0.6043], ["O", "8d", 0.2055, 0.5568, 0.7031]], "relaxed_in": "r²SCAN+U (U = 2.4 eV on Ni)", "starting_structure": "a measured one from the Crystallography Open Database"}, "values": {"plasma_frequency_eV": 2.14, "rms_fermi_velocity_1e5_m_per_s": 3.7, "resistivity_times_mean_free_path_1e-16_ohm_m2": 41.7, "lowest_plasma_frequency_eV": 2.09, "highest_plasma_frequency_eV": 2.2, "resistivity_times_mean_free_path_along_best_axis_1e-16_ohm_m2": 40.4, "resistivity_times_mean_free_path_along_worst_axis_1e-16_ohm_m2": 42.4, "spin_polarisation_of_current_percent": 100}, "ground_state": {"method": "r²SCAN+U", "program": "dft", "energy_above_hull_meV_per_atom": 54, "magnetic_order": "ferromagnetic"}, "notes_on_the_results": {"notes": ["The plasma frequency is 2.20 eV along a, 2.13 along c and 2.09 along b, with a root mean square of 2.14.", "The resistivity times λ is 40.4 × 10⁻¹⁶ Ω m² along a, 42.4 along c and 42.4 along b, with a harmonic mean of 41.7.", "The mean plasma frequency is 2.14 eV for the majority spin and 0.00 eV for the minority spin, which add in squares. In these sums the two spins have 0.14 and 0.00 states per eV and atom. With one relaxation time, the current's spin polarisation is 100%, in favour of the majority spin.", "The remaining notes are on the crystal's structure and ground state.", "Another structure of this formula, a measured one (COD 4002507) in space group P2_1/c, lies 5 meV per atom below the crystal.", "The crystal comes out as a metal with its U, which suits insulators: a U favours moments, and an order of charges or orbitals that would open a gap can be missed."]}, "run_times": {"this_property": ["r²SCAN+U single point with band energies, 17 runs (20 atoms, 420 k-points, spin-polarised): from 29 s (bands at 72 k-points) to 1.8 min (bands at 402 k-points) on 16 vCPUs, summing to 19 min.", "BoltzTraP2, band interpolation and Boltzmann transport, 5 runs (20 atoms, 8 bands): from 4 s (72 irreducible k-points) to 47 s (2,817 irreducible k-points) on 4 vCPUs (AMD EPYC), summing to 67 s.", "Together these used 5.2 vCPU-hours."]}}